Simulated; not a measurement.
{"formula": "Sr2BiIn3O8", "space_group": "R3m", "property": "Pockels effect", "method": {"name": "r²SCAN perturbation theory for χ⁽²⁾, the Raman tensors, the Born charges and the vibrations at Γ, in a clamped cell at 0 K and at low optical frequency", "program": "The DFT code, with our own scripts for combining those by Veithen, Gonze and Ghosez's formula", "known_error": "In our tests on ten bulk crystals with gaps over 1.5 eV in r²SCAN, a main entry was typically 16% from the measured one and 0.6 to 1.3 times it, but three or four times off against films of AlN and GaN, and other entries were rougher."}, "notes": ["r is in Voigt's notation, with x along a and z along c. Symmetry gives the entries that aren't listed, and all change sign in the inverted crystal.", "Each largest value is over all polarisations of the light and directions of the field. The field's sense, which isn't given, is the one that makes r positive, and its parts' signs follow that.", "A field E changes the refractive index n by −n³rE/2.", "Where a cation has a lone pair, as Pb, Bi and Sn can, r²SCAN can greatly overstate the polar distortion, as it did in PbTiO₃ and Sn₂P₂S₆.", "The tests that give the known error had no compound of Bi.", "The values leave out spin–orbit coupling.", "The remaining notes are on the crystal's structure and ground state.", "With spin–orbit coupling a gap in r²SCAN is usually too narrow, so it needn't be nearer the real one than the gap without."], "structure": {"cell": {"a": 6.616, "c": 17.718}, "sites": [["Sr", "3a", 0, 0, 0], ["Sr", "3a", 0, 0, 0.3737], ["Bi", "3a", 0, 0, 0.6177], ["In", "9b", 0.1705, 0.8295, 0.8306], ["O", "3a", 0, 0, 0.232], ["O", "3a", 0, 0, 0.7783], ["O", "9b", 0.1505, 0.8495, 0.0975], ["O", "9b", 0.1705, 0.8295, 0.569]], "relaxed_in": "r²SCAN", "starting_structure": "a calculated one from the Alexandria database"}, "values": {"largest_r_pm_per_V": 7.24, "largest_n3r_pm_per_V": 58.2, "largest_n3r_over_the_permittivity_along_the_field_pm_per_V": 6.07, "of_the_largest_r": {"light_polarised": "along c", "field": "along c", "electrons_part_pm_per_V": 2.61, "ions_part_pm_per_V": 4.62, "clamped_permittivity_along_the_field": 9.59, "vibrations_that_give_most": [{"frequency_cm-1": 312, "part_pm_per_V": 3.85, "kinetic_energy": "75% on O and 21% on In"}, {"frequency_cm-1": 202, "part_pm_per_V": 1.28, "kinetic_energy": "40% on In, 36% on Sr and 18% on O"}, {"frequency_cm-1": 303, "part_pm_per_V": -0.71, "kinetic_energy": "71% on O and 27% on In"}]}, "r_pm_per_V": {"r33": -7.24, "r13": -1.81, "r22": -0.99, "r51": -0.95}, "electrons_parts_pm_per_V": {"r33": -2.61, "r13": -0.38, "r22": -0.24, "r51": -0.39}, "ions_parts_pm_per_V": {"r33": -4.62, "r13": -1.44, "r22": -0.75, "r51": -0.56}, "refractive_indices_for_light_polarised": {"across c": 2.05, "along c": 2.004}}, "ground_state": {"method": "r²SCAN", "program": "dft", "energy_above_hull_meV_per_atom": 97, "magnetic_order": "none"}, "notes_on_the_results": {"notes": ["The electrons' response keeps r²SCAN's own gap, which is about 2.8 eV on its k-mesh, though a mesh can miss the band edges. The cell is clamped, as above its acoustic resonances, so the part that a piezoelectric strain adds is left out.", "The product n³r is largest for about the same light and field as r.", "The ratio of n³r to the clamped permittivity along the field is largest for about the same light and field as r.", "The remaining notes are on the crystal's structure and ground state.", "Without spin–orbit coupling, a wide gap in r²SCAN of an oxide of Bi is typically within about 10% of the measured edge of absorption."]}, "run_times": {"this_property": ["r²SCAN DFPT Raman tensors and χ⁽²⁾ with their ground state (14 atoms, 4×4×4 k-mesh, further k-points of its own for the field's response): 56 s on 16 vCPUs (AMD EPYC).", "r²SCAN DFPT Γ-point phonons, permittivity and Born charges with their ground state (14 atoms, 4×4×4 k-mesh, further k-points of its own for the field's response): 22 s on 16 vCPUs (AMD EPYC).", "Together these used 21 vCPU-minutes."]}}